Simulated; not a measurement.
{"formula": "FrNiNbO2F4", "space_group": "C2", "property": "band gap", "method": {"name": "HSE06, without phonons or spin–orbit coupling, but for the values that name the coupling", "program": "dft", "known_error": "In our tests on 44 magnetic insulators of 3d metals, HSE06 missed the measured gap, mostly an edge of absorption, by 0.7 eV on average, and was usually too wide."}, "notes": ["Whether the gap is direct is judged in the zone of the magnetic cell, which is twice as large as the crystal's primitive cell and folds its bands.", "Excitations within a partly filled d shell can absorb light far below this gap.", "That is with the moments along c, and is only an estimate, since a magnet's band edges may be other states in the two methods.", "The remaining notes are on the crystal's structure and ground state.", "Nearly all the compounds of Fr from which the hull is built are copies of like elements' compounds, so a missing competing phase is likelier than usual.", "r²SCAN+U can choose the wrong magnetic order, or give one to a crystal that really has none."], "structure": {"cell": {"a": 10.442, "b": 10.627, "c": 7.437, "beta": 134.89}, "sites": [["Fr", "2a", 0, 0, 0], ["Fr", "2b", 0, 0.2562, 0.5], ["Ni", "4c", 0.0006, 0.6228, 0.7513], ["Nb", "4c", 0.2429, 0.3811, 0.2605], ["O", "2a", 0, 0.3112, 0], ["O", "2b", 0, 0.9138, 0.5], ["O", "4c", 0.1891, 0.4993, 0.3673], ["F", "2a", 0, 0.6935, 0], ["F", "2b", 0, 0.5572, 0.5], ["F", "4c", 0.1998, 0.7441, 0.8868], ["F", "4c", 0.2003, 0.4923, 1.0045], ["F", "4c", 0.2027, 0.7465, 0.5064]], "relaxed_in": "r²SCAN+U (U = 2.4 eV on Ni)", "starting_structure": "a guess, made by putting other elements into another crystal's structure, with its cell estimated from like compounds, by learned potentials and a fit to DFT's volumes"}, "values": {"band_gap_eV": 4.57, "gap_type": "indirect", "least_direct_gap_eV": 4.61, "band_gap_with_spin_orbit_eV": 4.53, "sizes_of_the_largest_moments_within_atomic_spheres_μB": {"Ni": 1.75}}, "ground_state": {"method": "r²SCAN+U", "program": "dft", "energy_above_hull_meV_per_atom": 0, "band_gap_eV": 3.59, "band_gap_with_spin_orbit_eV": 3.55, "magnetic_order": "antiferromagnetic"}, "notes_on_the_results": {"notes": ["The gap with spin–orbit coupling is HSE06's, less the 0.04 eV that the coupling takes from the gap in r²SCAN+U on this structure."]}, "run_times": {"this_property": ["HSE06 single point with band energies (36 atoms, 8 k-points, bands at 3 k-points, spin-polarised): 62 s on 32 vCPUs (Intel Xeon)."]}}